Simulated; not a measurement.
{"formula": "CuMnCl6", "space_group": "C2/m", "property": "effective masses", "method": {"name": "r²SCAN+U+rVV10 without spin–orbit coupling or phonons, as the bare bands' conductivity masses, averaged over each edge's carriers at 300 K", "program": "The DFT code and BoltzTraP2 26.3.1"}, "notes": ["A carrier's mass is the harmonic mean over directions.", "The distance to the next band is the least at one k-point, among the states within 0.1 eV of the edge.", "A density-of-states mass is that of one band with both spins which would hold as many carriers.", "The moments are held in their order, which a real crystal may have lost at 300 K. Another order, even of nearly the same energy, can halve or double a heavy mass.", "These masses can depend strongly on the U, and with the same U two codes differed by a quarter in one of our tests. Real carriers in such a crystal may hop as small polarons, which are left out.", "Coordinates of k are in the reciprocal axes of the conventional cell.", "The remaining notes are on the crystal's structure and ground state.", "r²SCAN binds monovalent Cu in halides too weakly against divalent Cu and the metal, by 0.3 to 0.5 eV for each Cu atom in our tests against measurement. So it makes the real CuCl, CuBr and CuI unstable, and halides with less Cu too stable.", "r²SCAN+U+rVV10 can choose the wrong magnetic order, or give one to a crystal that really has none."], "caution": "Some of these results are doubtful; see the notes after them.", "values": {"electron_mass_mₑ": 4.4, "electron_masses_by_direction_mₑ": {"at 8° from c": 2.2, "along b": 5.4, "at 8° from the normal to the bc plane": 27}, "electron_density_of_states_mass_mₑ": 5.7, "effective_density_of_conduction_states_at_300_K_per_cm3": 3.4e+20, "conduction_bottom_at": "near k = (0, 0.76, 0.5)", "distance_to_the_next_conduction_band_of_its_spin_eV": 0.17, "distance_to_the_conduction_bottom_of_the_other_spin_eV": 1.87, "hole_mass_mₑ": 3.2, "hole_masses_by_direction_mₑ": {"along [10−1]": 1.4, "at 2° from [101]": 5.7, "along b": 38}, "hole_density_of_states_mass_mₑ": 4.3, "effective_density_of_valence_states_at_300_K_per_cm3": 2.3e+20, "valence_top_at": "near k = (0.57, 0.02, 0.05)", "distance_to_the_next_valence_band_of_its_spin_eV": 0.48, "distance_to_the_valence_top_of_the_other_spin_eV": 0.37}, "structure": {"cell": {"a": 6.117, "b": 10.325, "c": 5.925, "beta": 98.59}, "sites": [["Cu", "2a", 0, 0, 0], ["Mn", "2c", 0, 0, 0.5], ["Cl", "4i", 0.3254, 0, 0.7411], ["Cl", "8j", 0.1307, 0.1524, 0.2695]], "relaxed_in": "r²SCAN+U+rVV10 (U = 1.7 eV on Mn)", "starting_structure": "a calculated one from the Alexandria database"}, "ground_state": {"method": "r²SCAN+U+rVV10", "program": "dft", "energy_above_hull_meV_per_atom": 68, "magnetic_order": "ferrimagnetic", "kind_of_order_is_decided_in_this_method": false}, "notes_on_the_results": {"notes": ["HSE06 puts the conduction bottom at zone-boundary point k = (0, 1, 0.5), so the electrons' masses may differ from these.", "HSE06 puts the valence top at zone-boundary point k = (0, 0, 0.5), so the holes' masses may differ from these.", "The gap of these bands, 0.32 eV, is well under HSE06's, 1.65, but HSE06 can overstate the gaps of such compounds, so either may be the nearer.", "The real crystal may be a metal, without these band edges.", "The remaining notes are on the crystal's structure and ground state.", "The magnetic order is undecided, since the lowest states are too close to rank with confidence.", "The crystal has moments on Cu, which has no U, and in our tests on such compounds the gap in r²SCAN+U+rVV10 was typically a third of HSE06's."], "on_the_method": {"known_error": "We have no test on magnets or on bands as narrow as its electrons' and holes', whose masses depend strongly on the functional and the U, and whose real carriers often hop as small polarons."}}, "run_times": {"this_property": ["r²SCAN+U+rVV10 single point with band energies, 6 runs (8 atoms, 240 k-points, spin-polarised): from 9 s (bands at 2 k-points) to 34 s (bands at 320 k-points) on 16 vCPUs, summing to 2.0 min.", "BoltzTraP2, band interpolation and Boltzmann transport (8 atoms, 6 bands, 610 irreducible k-points): 8 s on 4 vCPUs (AMD EPYC).", "Together these used 33 vCPU-minutes."]}}